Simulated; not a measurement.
{"formula": "Bi3(TeO6)(BO3)", "space_group": "P6_3", "property": "a U for most anions' p and metals' d shells, and the gap", "method": {"name": "ACBN0, starting from the crystal as relaxed in r²SCAN", "program": "Octopus 16.4; Quantum ESPRESSO 7.5", "run_in": "PBEsol+U by ACBN0", "as_run": ["Octopus calculated a U, less its J, for each shell below, from its own orbitals and occupations by ACBN0, self-consistently in PBEsol, without spin or spin–orbit coupling and with no atom moved."], "by_quantity": ["band gap: PBEsol with ACBN0's U's"], "in_general": "ACBN0 gives most anions' p shells and most metals' filled or filling d shells a U, from their Hartree–Fock energy, self-consistently in PBEsol without spin–orbit coupling. Its orbitals aren't orthogonalised, which can change gaps by 1 eV. A magnet starts from its ground state's order, and its orbitals' states aren't searched. On 67 crystals, four magnetic, our tests missed measured gaps by 0.5 eV on average, and by up to 2.4. Octopus calculates the U's and the bands, and Quantum ESPRESSO checks the gap with the same U's. Our own scripts read the gaps from them."}, "notes": ["Octopus calculated a U, less its J, for each shell below, from its own orbitals and occupations by ACBN0, self-consistently in PBEsol, without spin or spin–orbit coupling and with no atom moved.", "The band edges were sought on the k-mesh, and at the ground state's own edges and nearest valleys."], "values": {"band_gap_by_ACBN0_in_eV": 3.78, "mean_U_of_the_most_electronegative_anion's_p_shell_by_ACBN0_in_eV": 7.6}, "structure": {"cell": {"a": 8.798, "c": 5.87}, "sites": [["Bi", "6c", 0.0491, 0.3466, 0], ["B", "2a", 0, 0, 0.1851], ["Te", "2b", "1/3", "2/3", 0.5275], ["O", "6c", 0.079, 0.1799, 0.6798], ["O", "6c", 0.1249, 0.5842, 0.7161], ["O", "6c", 0.2141, 0.7538, 0.3395]], "relaxed_in": "r²SCAN", "starting_structure": "a measured one from the Crystallography Open Database"}, "notes_on_the_results": {"notes": ["Hubbard U: Bi 5d 15.50, O1 2p 7.60, O2 2p 7.68, O3 2p 7.57 and Te 5p 0.43 eV. No other shell gets one. A state counts towards a U by its share on that shell, so the U is smaller, often by half, where the shell's band mixes with another.", "Band gap: those U's give 3.78 eV (Quantum ESPRESSO, which checks it, gives 3.80 eV). It is indirect, and the least direct one is 4.01 eV. In plain PBEsol, on the same structure, the gap is 2.80 eV."]}, "run_times": {"this_calculation": ["Octopus, PBEsol ACBN0 self-consistent DFT+U ground state with a second run without U (28 atoms, 16 k-points, 36×52×52 real-space grid): 58 min on 16 vCPUs (AMD EPYC)."]}}